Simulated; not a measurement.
{"formula": "Sc4ON", "space_group": "Imma", "property": "relaxed structure and formation energy", "method": {"name": "r²SCAN", "program": "dft", "known_error": "On compounds other than oxides and halides in our tests, it missed measured formation enthalpies by 0.06 eV per atom and volumes by 1.6% on average. Its competing phases and elements may have used any of our builds. Put on one zero, their energies agreed within 0.13 meV per atom in nine of ten, but about one magnetic run in fifty ended in another state."}, "notes": ["A learned potential took the relaxation's first steps, and DFT finished it. No distortion of lower symmetry was looked for, except any that an order of spins or orbitals brings, so the crystal may be unstable against one.", "The hull is built from a list of measured and predicted phases of these elements, in the same method. Most of those were relaxed by a learned potential and then loosely by DFT, which in a few left the potential's cell as it was.", "In our tests the cohesive energies of 22 transition metals missed by 0.4 eV per atom on average, and a compound carries its elements' errors in proportion.", "The states at the Fermi level are averaged over about 0.1 eV.", "A label such as Sc1 counts that element's sites, in the structure's order.", "The formation energy is relative to hcp Sc (ferromagnetic in r²SCAN, unlike the real metal; the moments lower that metal by about 40 meV per Sc atom), O₂ molecules and N₂ molecules.", "Our list of phases has no other structure of this formula, so none was compared."], "caution": "Some of these results are doubtful; see the notes after them.", "structure": {"cell": {"a": 6.431, "b": 6.435, "c": 9.076}, "sites": [["Sc", "8h", 0, 0.0129, 0.2467], ["Sc", "8i", 0.2412, 0.25, 0.007], ["O", "4a", 0, 0, 0], ["N", "4c", 0.25, 0.25, 0.25]], "relaxed_in": "r²SCAN", "before_relaxation": {"source": "a calculated one from the Alexandria database", "space_group": "Imma", "cell": {"a": 6.456, "b": 6.463, "c": 9.104}, "sites": [["Sc", "8h", 0, 0.013, 0.247], ["Sc", "8i", 0.2419, 0.25, 0.0069], ["O", "4a", 0, 0, 0], ["N", "4c", 0.25, 0.25, 0.25]]}}, "values": {"formation_energy_eV_per_atom": -1.76, "energy_above_hull_meV_per_atom": 85, "cohesive_energy_eV_per_atom": 5.72, "band_gap_eV": 0.0, "states_at_fermi_level_per_eV_per_atom": 0.68, "unenhanced_sommerfeld_coefficient_mJ_per_K2_per_mol_of_atoms": 1.6, "density_g_per_cm3": 3.71, "volume_Å3_per_atom": 15.65, "magnetic_order": "ferromagnetic", "kind_of_order_is_decided_in_this_method": false, "net_moment_μB_per_formula_unit": 0.2, "dimensions_of_bonding": 3, "is_polar": false, "nearest_neighbours_Å": {"Sc–N": 2.21, "Sc–O": 2.24}, "neighbours": {"Sc1": "2 N at 2.22 Å, 1 O at 2.24 Å and 12 Sc at 3.05 to 3.38 Å", "Sc2": "1 N at 2.21 Å, 2 O at 2.24 Å and 12 Sc at 3.08 to 3.35 Å", "O": "6 Sc at 2.24 Å [OSc₆ octahedron, angles 87 to 93°]", "N": "6 Sc (2 at 2.21 and 4 at 2.22 Å) [NSc₆ octahedron, angles 87 to 93°]"}, "lowest_mixture_of_other_formulas": [{"formula": "Sc2ON", "space_group": "R-3m", "share_of_atoms": 0.667, "formation_energy_eV_per_atom": -2.767, "structure_is_by_analogy": true}, {"formula": "Sc", "share_of_atoms": 0.333}], "energy_above_that_mixture_meV_per_atom": 85}, "notes_on_the_results": {"notes": ["Through its 1 O and 2 N, Sc1 shares edges with 3 Sc, and corners with 9 Sc (Sc–N/O–Sc 92 to 180°). Through its 2 O and 1 N, Sc2 shares edges with 3 Sc, and corners with 9 Sc (Sc–N/O–Sc 92 to 180°).", "The magnetic order is undecided, since a rougher run with opposed spins, which are slight within the atomic spheres, ended near or below parallel spins and wasn't followed up. DFT often gives a metal weak moments that the real one lacks, so this one's may not be real."]}, "run_times": {"relaxation_and_ground_state": ["The learned potential PET-MAD, first guess at the structure, which DFT may not use (12 atoms): 17 s on 4 vCPUs (AMD EPYC).", "r²SCAN single point, 7 runs (12 atoms): from 10 s (48 k-points, spin-polarised) to 83 s (192 k-points, spin-polarised, light settings) on 4 vCPUs (AMD EPYC), summing to 4.2 min.", "r²SCAN single point, 4 runs (spin-polarised): from 13 s (12 atoms, 192 k-points, light settings) to 20 s (12 atoms, 8×8×8 k-mesh) on 16 vCPUs (AMD EPYC), summing to 65 s.", "r²SCAN relaxation (12 atoms, 200 k-points, spin-polarised, 6 steps): 23 s on 16 vCPUs (AMD EPYC).", "r²SCAN single point with band energies (12 atoms, 8×8×8 k-mesh, bands at 176 k-points, spin-polarised): 49 s on 16 vCPUs (AMD EPYC).", "Together these used 55 vCPU-minutes."]}}